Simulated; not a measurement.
{"formula": "CeHoH2I4", "space_group": "P-6m2", "property": "band gap", "method": {"name": "HSE06, without phonons or spin–orbit coupling", "program": "our DFT code", "known_error": "We have no test on such magnets, and in our tests on 44 magnetic insulators of 3d metals HSE06 missed the measured gap by 0.7 eV on average."}, "notes": ["The least direct gap is taken within one spin.", "Spin–orbit coupling, which is left out, may narrow this gap.", "In our tests on 207 iodides, it took 0.2 eV off the gap in the median, and up to 0.5.", "HSE06's band edges were sought on its k-mesh, at points where the ground state's bands lie at or near their edges, and where its own levels pointed to a narrower gap. So a place that symmetry doesn't fix is usually taken from those bands, and is only rough.", "Real 4f levels can lie within the gap, and absorb light below it.", "HSE06 with spin–orbit coupling isn't set up here for magnets.", "Coordinates of k are in the reciprocal axes of the conventional cell.", "The remaining notes are on the crystal's structure and ground state.", "Ho is calculated as trivalent, with its 4f electrons held in the core, so their moment and levels are left out. Its PAW file is pslibrary's, regenerated with an added f projector that was set by agreement with VASP.", "r²SCAN leaves the 4f electron of trivalent Ce at the Fermi level, which can make an insulator a metal. A partly filled 4f shell has several states in r²SCAN, and a calculation can end in one that is up to 0.1 eV per atom above the lowest.", "r²SCAN+rVV10 can choose the wrong magnetic order, or give one to a crystal that really has none."], "caution": "The crystal's structure or ground state is in some doubt; see the notes after the results.", "values": {"band_gap_eV": 3.33, "gap_type": "indirect", "valence_top_at": "M", "conduction_bottom_at": "near k = (0.2, 0.07, 0)", "least_direct_gap_eV": 3.38, "least_direct_gap_at": "near k = (0.33, 0, 0)", "band_gap_with_spin_orbit_eV": null}, "structure": {"cell": {"a": 4.054, "c": 15.465}, "sites": [["Ce", "1a", 0, 0, 0], ["Ho", "1b", 0, 0, 0.5], ["H", "1c", "1/3", "2/3", 0], ["H", "1f", "2/3", "1/3", 0.5], ["I", "2h", "1/3", "2/3", 0.3666], ["I", "2i", "2/3", "1/3", 0.1425]], "relaxed_in": "r²SCAN+rVV10", "starting_structure": "a calculated one from the Open Quantum Materials Database"}, "ground_state": {"method": "r²SCAN+rVV10", "program": "our DFT code", "energy_above_hull_meV_per_atom": 11, "band_gap_eV": 0.8, "magnetic_order_without_the_4f_moments_of_Ho": "ferromagnetic", "kind_of_order_is_decided_in_this_method": false}, "notes_on_the_results": {"notes": ["Both edges belong to the majority spin.", "The remaining notes are on the crystal's structure and ground state.", "The magnetic order is undecided, since an order that lay near or below parallel spins in rougher runs has no final run on this structure.", "A distortion to a lower symmetry shifts atoms by up to 0.01 Å, which is averaged out in the structure that is given.", "A further run in VASP shows that spin–orbit coupling may open, close or invert a gap in the ground state."]}, "run_times": {"this_property": ["Our DFT code, HSE06 single point with band energies, 2 runs (8 atoms, 30 k-points, spin-polarised): 21 min (bands at 1 k-point) and 32 min (bands at 8 k-points) on 16 vCPUs (Intel Xeon)."]}}